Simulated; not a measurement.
{"formula": "Al2GeS", "space_group": "I-42d", "property": "relaxed structure and formation energy", "method": {"name": "r²SCAN", "program": "dft", "known_error": "On compounds other than oxides and halides in our tests, it missed measured formation enthalpies by 0.06 eV per atom and volumes by 1.6% on average. Its competing phases and elements may have used one too. Put on one zero, their energies agreed within 0.13 meV per atom in nine of ten, but about one magnetic run in fifty ended in another state."}, "notes": ["A learned potential took the relaxation's first steps, and DFT finished it. No distortion of lower symmetry was looked for, except any that an order of spins or orbitals brings, so the crystal may be unstable against one.", "The hull is built from a list of measured and predicted phases of these elements, in the same method. Most of those were relaxed by a learned potential and then loosely by DFT, which in a few left the potential's cell as it was.", "The formation energy is relative to fcc Al, diamond Ge and orthorhombic S₈.", "Our list of phases has no other structure of this formula, so none was compared.", "The gap in r²SCAN is typically 20 to 30% too narrow, by our tests."], "values": {"formation_energy_eV_per_atom": -0.506, "energy_above_hull_meV_per_atom": 41, "cohesive_energy_eV_per_atom": 4.01, "band_gap_eV": 1.49, "gap_is_direct": false, "least_direct_gap_eV": 1.84, "density_g_per_cm3": 3.01, "volume_Å3_per_atom": 21.89, "magnetic_order": "none", "dimensions_of_bonding": 3, "is_polar": false, "nearest_neighbours_Å": {"Al–Ge": 2.42, "Al–S": 2.43}, "neighbours": {"Al": "2 Ge at 2.42 Å and 2 S at 2.43 Å", "Ge": "4 Al at 2.42 Å [tetrahedron]", "S": "4 Al at 2.43 Å [SAl₄ tetrahedron]"}, "shortest_distances_of_other_pairs_Å": {"Al–Al": 3.92, "Ge–Ge": 3.97}, "lowest_mixture_of_other_formulas": [{"formula": "Al4GeS4", "space_group": "Pa-3", "share_of_atoms": 0.562, "formation_energy_eV_per_atom": -0.972, "structure_is_by_analogy": true}, {"formula": "Al", "share_of_atoms": 0.25}, {"formula": "Ge", "share_of_atoms": 0.188}], "energy_above_that_mixture_meV_per_atom": 41}, "structure": {"cell": {"a": 5.563, "c": 11.317}, "sites": [["Al", "8d", 0.2485, 0.25, 0.125], ["Ge", "4a", 0, 0, 0], ["S", "4b", 0, 0, 0.5]], "relaxed_in": "r²SCAN", "before_relaxation": {"source": "a calculated one from the Alexandria database", "space_group": "I-42d", "cell": {"a": 5.61, "c": 11.401}, "sites": [["Al", "8d", 0.2498, 0.25, 0.125], ["Ge", "4a", 0, 0, 0], ["S", "4b", 0, 0, 0.5]]}}, "notes_on_the_results": {"notes": ["No moments survive from a start with parallel spins.", "The band gap is indirect, from a point near k = (0.34, 0.34, 0) to a point near k = (0, 0, 0.92). The least direct gap lies at Γ. Here k is in the reciprocal axes of the conventional cell."]}, "run_times": {"relaxation_and_ground_state": ["The learned potential PET-MAD, first guess at the structure, which DFT may not use (8 atoms): 14 s on 4 vCPUs (Intel Xeon).", "r²SCAN single point, 2 runs (8 atoms): 9 s (75 k-points, spin-polarised) and 9 s (245 k-points) on 4 vCPUs.", "r²SCAN relaxation (8 atoms, 75 k-points, 5 steps): 15 s on 4 vCPUs (Intel Xeon Platinum 8175M).", "r²SCAN single point with band energies, 5 runs (8 atoms, 75 k-points): from 4 s (bands at 15 k-points) to 12 s (bands at 5 k-points) on 4 vCPUs, summing to 34 s.", "Together these used 5.4 vCPU-minutes."]}}